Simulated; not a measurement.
{"formula": "BaSrSb2", "space_group": "P-62m", "property": "spin–orbit splittings at the band edges", "method": {"name": "r²SCAN with spin–orbit coupling", "program": "dft", "known_error": "In our tests on 11 semiconductors with no atom heavier than tellurium, r²SCAN's split-off energies were typically 5% under the measured ones (in Carrier and Wei, arXiv:cond-mat/0403409), while its gaps are usually too narrow, and its spin splittings have had only one test against measurement (Sakano et al., arXiv:1205.3005)."}, "notes": ["The bands, and so the gap, were made self-consistent with spin–orbit coupling, with no atom moved.", "The remaining notes are on the crystal's structure and ground state.", "With spin–orbit coupling a gap in r²SCAN+rVV10 is usually too narrow, so it needn't be nearer the real one than the gap without."], "caution": "The crystal's structure or ground state is in some doubt; see the notes after the results.", "structure": {"cell": {"a": 9.018, "c": 6.819}, "sites": [["Ba", "3f", 0.3526, 0, 0], ["Sr", "3g", 0.6843, 0, 0.5], ["Sb", "2e", 0, 0, 0.2154], ["Sb", "4h", "1/3", "2/3", 0.2887]], "relaxed_in": "r²SCAN+rVV10", "starting_structure": "a calculated one from the Open Quantum Materials Database"}, "values": {"r²SCAN_gap_without_the_coupling_eV": 0.36, "r²SCAN_gap_with_the_coupling_eV": 0.2, "valence_top_at": "Γ", "conduction_bottom_at": "A", "valence_spin_splitting_meV": 0, "valence_spin_splitting_coefficient_α_eV_Å": "under 0.05", "conduction_spin_splitting_meV": 0, "conduction_spin_splitting_coefficient_α_eV_Å": "under 0.05"}, "ground_state": {"method": "r²SCAN+rVV10", "program": "dft", "energy_above_hull_meV_per_atom": 14, "magnetic_order": "none"}, "notes_on_the_results": {"notes": ["Without the coupling, neither edge is a threefold level that lies clear of the other bands, so no split-off energy is given.", "Spins at the valence edge: the band's two branches lie within 1 meV of each other. Near Γ they have no splitting that is linear in k, or one with a coefficient under 0.05 eV Å. The fit gives about 0.038, which is too small to be resolved here.", "Spins at the conduction edge: the band's two branches lie within 1 meV of each other. Near A they have no splitting that is linear in k, or one with a coefficient under 0.05 eV Å.", "The remaining notes are on the crystal's structure and ground state.", "In r²SCAN+rVV10, a gap as narrow as this crystal's is often half the real one, or less."]}, "run_times": {"this_property": ["r²SCAN single point, 2 runs (12 atoms): 21 s (36 k-points) and 22 s (96 k-points) on 4 vCPUs (AMD EPYC).", "r²SCAN single point with band energies (12 atoms, 80 k-points, bands at 35 k-points): 12 s on 16 vCPUs (AMD EPYC).", "r²SCAN single point with band energies (12 atoms, 80 k-points, bands at 9 k-points): 26 s on 4 vCPUs (AMD EPYC).", "r²SCAN+SOC single point with band energies (12 atoms, 36 k-points, with a search for the band edges over many further k-points): 74 s on 16 vCPUs (AMD EPYC).", "Together these used 28 vCPU-minutes."]}}